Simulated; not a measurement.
{"formula": "CuMnBr5", "space_group": "C2/c", "property": "band gap", "method": {"name": "HSE06, without phonons or spin–orbit coupling", "program": "dft", "known_error": "In our tests on 44 magnetic insulators of 3d metals, HSE06 missed the measured gap, mostly an edge of absorption, by 0.7 eV on average, and was usually too wide."}, "notes": ["The least direct gap is taken within one spin.", "HSE06 can hold up moments and open a false gap in a compound that is really a metal, as many with one d electron or a mixed valence are.", "Coordinates of k are in the reciprocal axes of the conventional cell.", "The remaining notes are on the crystal's structure and ground state.", "r²SCAN binds monovalent Cu in halides too weakly against divalent Cu and the metal, by 0.3 to 0.5 eV for each Cu atom in our tests against measurement. So it makes the real CuCl, CuBr and CuI unstable, and halides with less Cu too stable.", "r²SCAN+U+rVV10 can choose the wrong magnetic order, or give one to a crystal that really has none."], "caution": "The crystal's structure or ground state is in some doubt; see the notes after the results.", "structure": {"cell": {"a": 6.996, "b": 12.171, "c": 9.419, "beta": 110.1}, "sites": [["Cu", "4e", 0, 0.2276, 0.25], ["Mn", "4c", 0.25, 0.25, 0], ["Br", "4e", 0, 0.8388, 0.25], ["Br", "8f", 0.038, 0.3585, 0.4457], ["Br", "8f", 0.1715, 0.0956, 0.1448]], "relaxed_in": "r²SCAN+U+rVV10 (U = 1.7 eV on Mn)", "starting_structure": "a calculated one from the Alexandria database"}, "values": {"band_gap_eV": 0.31, "gap_type": "indirect", "valence_top_at": "Γ", "conduction_bottom_at": "zone-boundary point k = (0, 1, 0)", "least_direct_gap_eV": 0.41, "least_direct_gap_at": "zone-boundary point k = (0, 1, 0)", "sizes_of_the_largest_moments_within_atomic_spheres_μB": {"Mn": 4.04, "Cu": 0.56, "Br": 0.15}}, "ground_state": {"method": "r²SCAN+U+rVV10", "program": "dft", "energy_above_hull_meV_per_atom": 88, "band_gap_eV": 0.0, "magnetic_order": "ferrimagnetic"}, "notes_on_the_results": {"notes": ["Both edges belong to the majority spin.", "The remaining notes are on the crystal's structure and ground state.", "The crystal comes out as a metal with its U, which suits insulators: a U favours moments, and an order of charges or orbitals that would open a gap can be missed."]}, "run_times": {"this_property": ["HSE06 single point with band energies, 2 runs (14 atoms, 45 k-points, spin-polarised): 39 s (bands at 5 k-points) and 97 s (bands at 10 k-points) on 16 vCPUs.", "HSE06 single point with band energies (14 atoms, 45 k-points, bands at 10 k-points, spin-polarised): 49 s on 32 vCPUs (Intel Xeon).", "PBEsol+U single point, 2 runs (14 atoms, 12 k-points, spin-polarised): 8 s each on 4 vCPUs (Intel Xeon).", "PBEsol+U search for the lowest filling of the orbitals (14 atoms, 12 k-points, spin-polarised, light settings): 13 s on 4 vCPUs (Intel Xeon).", "Together these used 64 vCPU-minutes."]}}